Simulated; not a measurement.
{"formula": "Cs2B12I12", "space_group": "R-3", "property": "band gap", "method": {"name": "HSE06, without phonons or spin–orbit coupling, but for the values that name the coupling", "program": "dft", "known_error": "In our tests on 150 semiconductors to which it gave 1 to 4 eV, HSE06 missed the measured gap by 0.3 eV on average, and was up to about 1 eV too narrow in ionic ones."}, "notes": ["HSE06's band edges were sought on its k-mesh, at points where the ground state's bands lie at or near their edges, and where its own levels pointed to a narrower gap. So a place that symmetry doesn't fix is usually taken from those bands, and is only rough.", "The change that spin–orbit coupling makes to the gap is from HSE06 made self-consistent with it.", "HSE06's band edges weren't searched for again with the coupling, so its gap with that may really be narrower.", "In our tests on 16 gaps under 4 eV, HSE06 with the coupling was 0.2 eV narrower than measured on average, and it can be 1 eV narrower in an ionic crystal.", "Coordinates of k are in the reciprocal axes of the conventional cell."], "caution": "The crystal's structure or ground state is in some doubt; see the notes after the results.", "values": {"band_gap_eV": 2.67, "gap_type": "indirect", "valence_top_at": "zone-boundary point k = (0.5, 0, 0.5)", "conduction_bottom_at": "Γ", "least_direct_gap_eV": 2.85, "least_direct_gap_at": "near k = (0.08, 0.03, 0)", "band_gap_with_spin_orbit_eV": 2.51, "least_direct_gap_with_spin_orbit_eV": 2.66}, "structure": {"cell": {"a": 10.412, "c": 49.985}, "sites": [["Cs", "6c", 0, 0, 0.1263], ["Cs", "6c", 0, 0, 0.2879], ["B", "18f", 0.0233, 0.1088, 0.527], ["B", "18f", 0.0385, 0.1755, 0.4935], ["B", "18f", 0.0348, 0.9229, 0.9731], ["B", "18f", 0.0562, 0.8748, 0.0064], ["I", "18f", 0.0224, 0.7546, 0.1831], ["I", "18f", 0.0488, 0.2458, 0.5616], ["I", "18f", 0.0472, 0.2557, 0.6509], ["I", "18f", 0.0765, 0.8236, 0.9384]], "relaxed_in": "r²SCAN+rVV10", "starting_structure": "a calculated one from the Materials Project"}, "ground_state": {"method": "r²SCAN+rVV10", "program": "dft", "energy_above_hull_meV_per_atom": 0, "band_gap_eV": 2.01, "band_gap_with_spin_orbit_eV": 1.87, "magnetic_order": "none"}, "notes_on_the_results": {"notes": ["The remaining notes are on the crystal's structure and ground state.", "The ground state's band edges weren't searched for again with spin–orbit coupling, so its gap with that may be too wide."]}, "run_times": {"this_property": ["HSE06 single point with band energies, 2 runs (52 atoms, 4 k-points): 91 s (bands at 2 k-points) and 2.4 min (bands at 3 k-points) on 32 vCPUs (Intel Xeon).", "HSE06+SOC single point with band energies (52 atoms, 4 k-points, bands at 2 k-points): 8.8 min on 32 vCPUs (AMD EPYC).", "Together these used 6.8 vCPU-hours."]}}